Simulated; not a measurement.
{"series": "Ions by the loss of H from SiHₙBr, in the gas", "what_changes": "the number of H ligands, n", "about": "These values are gathered from the members' own records, and the series may have further members that aren't given here. A pair of members is compared in the methods that have both. The methods disagree on it if two put it in opposite orders, each by more than any stated margin, and it's otherwise too close to tell if one is within that margin. Signs are counted likewise. A percentage is null where the mean size is within the margin. Agreement between methods doesn't show that they're right.", "quantities": [{"quantity": "the threshold at 0 K of dissociative attachment, with the electron on what is lost, in eV", "methods_and_checks": ["A threshold is the least energy that an electron has to bring for the parts at rest, with no barrier or resonance calculated, and a negative one means that the step gives out energy. Single points in PySCF, in a triple-zeta basis with diffuse functions (quadruple zeta for CCSD(T)), on ωB97X-D3(BJ) structures, with a shared spin–orbit shift and, unless the value is vertical, zero-point energy. A member may never have been made. Each ion has the lowest form that any start reached. Other isomers weren't searched for, and may lie lower. Thresholds of attachment aren't checked against measurements."], "members": [{"member": "e⁻ + SiHBr → SiBr + H⁻", "ωB97M-V": 2.35, "PBE0-D3(BJ)": 2.34, "r²SCAN-D4": 2.26, "B2GP-PLYP-D3(BJ)": 2.47, "CCSD(T)": 2.35}, {"member": "e⁻ + SiH2Br → SiHBr + H⁻", "ωB97M-V": 1.61, "PBE0-D3(BJ)": 1.99, "r²SCAN-D4": 2.05, "B2GP-PLYP-D3(BJ)": 1.99, "CCSD(T)": 1.76}, {"member": "e⁻ + SiH3Br → SiH2Br + H⁻", "ωB97M-V": 3.11, "PBE0-D3(BJ)": 3.07, "r²SCAN-D4": 2.98, "B2GP-PLYP-D3(BJ)": 3.26, "CCSD(T)": 3.15}], "agreement": {"margin": 0.05, "all methods": {"on_each_member's_sign": {"agree": 3, "disagree": 0}, "on_each_pair's_order": {"agree": 3, "disagree": 0}}, "PBE0-D3(BJ) against ωB97M-V": {"on_each_member's_sign": {"agree": 3, "disagree": 0}, "on_each_pair's_order": {"agree": 3, "disagree": 0}, "mean_difference": 0.11, "mean_absolute_difference_as_percent_of_the_mean_size": 6.1, "mean_absolute_difference_in_changes_between_members_as_percent_of_their_mean_size": 28.0}, "r²SCAN-D4 against ωB97M-V": {"on_each_member's_sign": {"agree": 3, "disagree": 0}, "on_each_pair's_order": {"agree": 3, "disagree": 0}, "mean_difference": 0.0733, "mean_absolute_difference_as_percent_of_the_mean_size": 9.3, "mean_absolute_difference_in_changes_between_members_as_percent_of_their_mean_size": 38.0}, "B2GP-PLYP-D3(BJ) against ωB97M-V": {"on_each_member's_sign": {"agree": 3, "disagree": 0}, "on_each_pair's_order": {"agree": 3, "disagree": 0}, "mean_difference": 0.217, "mean_absolute_difference_as_percent_of_the_mean_size": 9.2, "mean_absolute_difference_in_changes_between_members_as_percent_of_their_mean_size": 17.3}, "CCSD(T) against ωB97M-V": {"on_each_member's_sign": {"agree": 3, "disagree": 0}, "on_each_pair's_order": {"agree": 3, "disagree": 0}, "mean_difference": 0.0633, "mean_absolute_difference_as_percent_of_the_mean_size": 2.7, "mean_absolute_difference_in_changes_between_members_as_percent_of_their_mean_size": 10.0}}}, {"quantity": "the threshold at 0 K of dissociative ionisation, in eV", "methods_and_checks": ["A threshold is the least energy that an electron has to bring for the parts at rest, with no barrier or resonance calculated, and a negative one means that the step gives out energy. Single points in PySCF, in a triple-zeta basis with diffuse functions (quadruple zeta for CCSD(T)), on ωB97X-D3(BJ) structures, with a shared spin–orbit shift and, unless the value is vertical, zero-point energy. A member may never have been made. Each ion has the lowest form that any start reached. Other isomers weren't searched for, and may lie lower. The check that follows covers only the members that are marked as within it. On 16 measured thresholds of dissociative ionisation (of halomethanes, three hydrides and three carbonyls), ωB97M-V is off by a mean of 0.25 eV (2.1%), which passes the limit of 3% that was set beforehand, as do its trends."], "members": [{"member": "e⁻ + SiHBr → SiBr⁺ + H + 2 e⁻", "ωB97M-V": 10.22, "PBE0-D3(BJ)": 10.31, "r²SCAN-D4": 10.36, "B2GP-PLYP-D3(BJ)": 10.21, "CCSD(T)": 10.34}, {"member": "e⁻ + SiH2Br → SiHBr⁺ + H + 2 e⁻", "ωB97M-V": 11.38, "PBE0-D3(BJ)": 11.43, "r²SCAN-D4": 11.49, "B2GP-PLYP-D3(BJ)": 11.38, "CCSD(T)": 11.51}, {"member": "e⁻ + SiH3Br → SiH2Br⁺ + H + 2 e⁻", "ωB97M-V": 11.56, "PBE0-D3(BJ)": 11.53, "r²SCAN-D4": 11.6, "B2GP-PLYP-D3(BJ)": 11.5, "CCSD(T)": 11.63}], "agreement": {"margin": 0.05, "all methods": {"on_each_member's_sign": {"agree": 3, "disagree": 0}, "on_each_pair's_order": {"agree": 3, "disagree": 0}}, "PBE0-D3(BJ) against ωB97M-V": {"on_each_member's_sign": {"agree": 3, "disagree": 0}, "on_each_pair's_order": {"agree": 3, "disagree": 0}, "mean_difference": 0.0367, "mean_absolute_difference_as_percent_of_the_mean_size": 0.5, "mean_absolute_difference_in_changes_between_members_as_percent_of_their_mean_size": 9.0}, "r²SCAN-D4 against ωB97M-V": {"on_each_member's_sign": {"agree": 3, "disagree": 0}, "on_each_pair's_order": {"agree": 3, "disagree": 0}, "mean_difference": 0.0967, "mean_absolute_difference_as_percent_of_the_mean_size": 0.9, "mean_absolute_difference_in_changes_between_members_as_percent_of_their_mean_size": 7.5}, "B2GP-PLYP-D3(BJ) against ωB97M-V": {"on_each_member's_sign": {"agree": 3, "disagree": 0}, "on_each_pair's_order": {"agree": 3, "disagree": 0}, "mean_difference": -0.0233, "mean_absolute_difference_as_percent_of_the_mean_size": 0.2, "mean_absolute_difference_in_changes_between_members_as_percent_of_their_mean_size": 4.5}, "CCSD(T) against ωB97M-V": {"on_each_member's_sign": {"agree": 3, "disagree": 0}, "on_each_pair's_order": {"agree": 3, "disagree": 0}, "mean_difference": 0.107, "mean_absolute_difference_as_percent_of_the_mean_size": 1.0, "mean_absolute_difference_in_changes_between_members_as_percent_of_their_mean_size": 4.5}}}, {"quantity": "the threshold at 0 K of dissociative attachment, with the electron on what remains, in eV", "methods_and_checks": ["A threshold is the least energy that an electron has to bring for the parts at rest, with no barrier or resonance calculated, and a negative one means that the step gives out energy. Single points in PySCF, in a triple-zeta basis with diffuse functions (quadruple zeta for CCSD(T)), on ωB97X-D3(BJ) structures, with a shared spin–orbit shift and, unless the value is vertical, zero-point energy. A member may never have been made. Each ion has the lowest form that any start reached. Other isomers weren't searched for, and may lie lower. Thresholds of attachment aren't checked against measurements."], "members": [{"member": "e⁻ + SiHBr → SiBr⁻ + H", "ωB97M-V": 1.88, "PBE0-D3(BJ)": 1.5, "r²SCAN-D4": 1.46, "B2GP-PLYP-D3(BJ)": 1.69, "CCSD(T)": 1.72}, {"member": "e⁻ + SiH2Br → SiHBr⁻ + H", "ωB97M-V": 1.18, "PBE0-D3(BJ)": 1.15, "r²SCAN-D4": 1.23, "B2GP-PLYP-D3(BJ)": 1.23, "CCSD(T)": 1.19}, {"member": "e⁻ + SiH3Br → SiH2Br⁻ + H", "ωB97M-V": 1.8, "PBE0-D3(BJ)": 1.76, "r²SCAN-D4": 1.83, "B2GP-PLYP-D3(BJ)": 1.88, "CCSD(T)": 1.86}], "agreement": {"margin": 0.05, "all methods": {"on_each_member's_sign": {"agree": 3, "disagree": 0}, "on_each_pair's_order": {"agree": 2, "disagree": 1}}, "PBE0-D3(BJ) against ωB97M-V": {"on_each_member's_sign": {"agree": 3, "disagree": 0}, "on_each_pair's_order": {"agree": 2, "disagree": 1}, "mean_difference": -0.15, "mean_absolute_difference_as_percent_of_the_mean_size": 9.3, "mean_absolute_difference_in_changes_between_members_as_percent_of_their_mean_size": 50.0}, "r²SCAN-D4 against ωB97M-V": {"on_each_member's_sign": {"agree": 3, "disagree": 0}, "on_each_pair's_order": {"agree": 2, "disagree": 1}, "mean_difference": -0.113, "mean_absolute_difference_as_percent_of_the_mean_size": 10.3, "mean_absolute_difference_in_changes_between_members_as_percent_of_their_mean_size": 67.1}, "B2GP-PLYP-D3(BJ) against ωB97M-V": {"on_each_member's_sign": {"agree": 3, "disagree": 0}, "on_each_pair's_order": {"agree": 2, "disagree": 1}, "mean_difference": -0.02, "mean_absolute_difference_as_percent_of_the_mean_size": 6.6, "mean_absolute_difference_in_changes_between_members_as_percent_of_their_mean_size": 38.6}, "CCSD(T) against ωB97M-V": {"on_each_member's_sign": {"agree": 3, "disagree": 0}, "on_each_pair's_order": {"agree": 2, "disagree": 1}, "mean_difference": -0.03, "mean_absolute_difference_as_percent_of_the_mean_size": 4.7, "mean_absolute_difference_in_changes_between_members_as_percent_of_their_mean_size": 31.4}}}]}